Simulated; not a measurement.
{"formula": "NaEuP2O7", "space_group": "P2_1/c", "property": "Mössbauer parameters", "of": {"nucleus": "151Eu"}, "method": {"name": "r²SCAN", "program": "dft", "known_error": "In our tests its isomer shifts missed 26 measured ones by 1.3 mm/s on average, of a range of 14."}, "notes": ["The parameters are for atoms at rest. Velocities are for the γ ray of 21.54 keV. The coupling is eQVzz, for the ground level's tabulated quadrupole moment Q of +903 mb (Stone, IAEA, INDC(NDS)-0833, 2021).", "The isomer shift is against EuF₃, from the density at the nucleus by a straight line that is fitted to the measured shifts of 26 sites. It spreads the shifts of Eu(II) about half as widely again as they are measured. For Eu(III) it has held only in oxides and a fluoride. Beside Cl and Br, r²SCAN left that ion partly divalent, and its shift 4 mm/s too low. We haven't compared this nucleus's calculated couplings with measured ones.", "Spin–orbit coupling is left out, which can move the gradients at and beside Eu. In our tests it moved some heavy elements' by next to nothing, and Bi's in Bi₂Se₃ by over half.", "The gradients are those of the magnetic state, whose order, uneven filling of the orbitals or slight distortion can give a site a gradient or an asymmetry that the structure's symmetry forbids.", "The remaining notes are on the crystal's structure and ground state.", "r²SCAN puts Eu's filled 4f levels too high, which narrows the gap of a compound of divalent Eu or closes it, and its volume can be 5% too small. It also binds trivalent Eu too weakly, by about 0.6 eV for each Eu atom beyond its usual error, in our test against measurement.", "Beside the open 4f shell of trivalent Ce, Eu or Yb, the gap in r²SCAN usually opens at the 4f levels, and was 4 to 8 times too narrow in our tests on five oxides.", "r²SCAN can choose the wrong magnetic order, or give one to a crystal that really has none."], "caution": "The crystal's structure or ground state is in some doubt; see the notes after the results.", "values": {"sites": {"Eu": {"isomer_shift_mm_per_s": 0.4, "quadrupole_coupling_mm_per_s": null}}}, "structure": {"cell": {"a": 5.264, "b": 8.414, "c": 13.439, "beta": 111.34}, "sites": [["Na", "4e", 0.1399, 0.1124, 0.4228], ["Eu", "4e", 0.4594, 0.1961, 0.7324], ["P", "4e", 0.0809, 0.5022, 0.3186], ["P", "4e", 0.2302, 0.7434, 0.9686], ["O", "4e", 0.0425, 0.16, 0.5867], ["O", "4e", 0.1328, 0.1741, 0.8244], ["O", "4e", 0.1889, 0.5705, 0.4378], ["O", "4e", 0.2236, 0.0409, 0.2309], ["O", "4e", 0.2546, 0.575, 0.2606], ["O", "4e", 0.3094, 0.7381, 0.0881], ["O", "4e", 0.4459, 0.6782, 0.929]], "relaxed_in": "r²SCAN", "starting_structure": "a calculated one from the Materials Project"}, "ground_state": {"method": "r²SCAN", "program": "dft", "energy_above_hull_meV_per_atom": 0, "magnetic_order": "antiferromagnetic", "kind_of_order_is_decided_in_this_method": false}, "notes_on_the_results": {"notes": ["At Eu the calculation gives a quadrupole coupling eQVzz of −14.95 mm/s, from Vzz = −11.9 towards a neighbouring O and η = 0.89, with Vzz in 10²¹ V/m².", "No quadrupole coupling is given as a value, since the f shell isn't half full, and this calculation can't be relied on for which of its orbitals are filled.", "No hyperfine field is given, since in our tests at Eu and Gd its contact part was 3 to 8 times the whole measured field.", "The remaining notes are on the crystal's structure and ground state.", "Its Eu has a moment of about 6 μB, which marks it as trivalent, or nearly so. The real trivalent ion has no moment in its ground state, since its orbital moment, which is left out here, cancels its spin. r²SCAN also puts its one empty majority-spin 4f level at or just above the Fermi level, which closes any real gap or makes it far too narrow.", "The magnetic order is undecided, since the lowest states are too close to rank with confidence."]}, "run_times": {"this_property": ["r²SCAN single point with electric field gradients (44 atoms, 72 k-points, spin-polarised): 3.8 min on 16 vCPUs (AMD EPYC)."]}}